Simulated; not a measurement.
{"formula": "Y2MnCuC", "space_group": "P4/mmm", "property": "relaxed structure and formation energy", "method": {"name": "r²SCAN", "program": "dft", "known_error": "On magnetic metals in our tests, it missed measured formation enthalpies by 0.08 eV per atom and volumes by 2% on average. Its competing phases and elements may have used any of our builds. Put on one zero, their energies agreed within 0.13 meV per atom in nine of ten, but about one magnetic run in fifty ended in another state."}, "notes": ["A learned potential took the relaxation's first steps, and DFT finished it. No distortion of lower symmetry was looked for, except any that an order of spins or orbitals brings, so the crystal may be unstable against one.", "The hull is built from a list of measured and predicted phases of these elements, in the same method. Most of those were relaxed by a learned potential and then loosely by DFT, which in a few left the potential's cell as it was.", "In our tests the cohesive energies of 22 transition metals missed by 0.4 eV per atom on average, and a compound carries its elements' errors in proportion.", "The states at the Fermi level are averaged over about 0.1 eV.", "Our list of phases has no other structure of this formula, so none was compared.", "r²SCAN can give a metal moments that are too large, or that the real one lacks, and can choose the wrong order."], "structure": {"cell": {"a": 4.913, "c": 3.872}, "sites": [["Y", "2e", 0, 0.5, 0.5], ["Mn", "1a", 0, 0, 0], ["Cu", "1c", 0.5, 0.5, 0], ["C", "1b", 0, 0, 0.5]], "relaxed_in": "r²SCAN", "before_relaxation": {"source": "a calculated one from the Alexandria database", "space_group": "P4/mmm", "cell": {"a": 4.952, "c": 3.734}, "sites": [["Y", "2e", 0, 0.5, 0.5], ["Mn", "1a", 0, 0, 0], ["Cu", "1c", 0.5, 0.5, 0], ["C", "1b", 0, 0, 0.5]]}}, "values": {"formation_energy_eV_per_atom": -0.293, "energy_above_hull_meV_per_atom": 16, "cohesive_energy_eV_per_atom": 4.89, "band_gap_eV": 0.0, "states_at_fermi_level_per_eV_per_atom": 0.4, "unenhanced_sommerfeld_coefficient_mJ_per_K2_per_mol_of_atoms": 0.94, "density_g_per_cm3": 5.48, "volume_Å3_per_atom": 18.69, "magnetic_order": "antiferromagnetic", "kind_of_order_is_decided_in_this_method": true, "net_moment_μB_per_formula_unit": 0.0, "dimensions_of_bonding": 3, "is_polar": false, "nearest_neighbours_Å": {"Mn–C": 1.94, "Y–C": 2.46, "Y–Cu": 3.13}, "neighbours": {"Y": "2 C at 2.46 Å (180° apart), 4 Mn at 3.13 Å, 4 Cu at 3.13 Å and 4 Y at 3.47 Å", "Mn": "2 C at 1.94 Å (180° apart), 8 Y at 3.13 Å and 4 Cu at 3.47 Å", "Cu": "8 Y at 3.13 Å and 4 Mn at 3.47 Å", "C": "2 Mn at 1.94 Å (180° apart) and 4 Y at 2.46 Å [CMn₂Y₄ octahedron]"}, "shortest_distances_of_other_pairs_Å": {"Mn–Mn": 3.87, "Cu–Cu": 3.87}, "lowest_mixture_of_other_formulas": [{"formula": "Y2C", "space_group": "R-3m", "share_of_atoms": 0.466, "formation_energy_eV_per_atom": -0.418, "structure_is_from": "the Materials Project"}, {"formula": "Mn2Cu", "space_group": "I4/mmm", "share_of_atoms": 0.278, "formation_energy_eV_per_atom": -0.118, "structure_is_from": "our own calculations"}, {"formula": "YCu2", "space_group": "Imma", "share_of_atoms": 0.161, "formation_energy_eV_per_atom": -0.244, "structure_is_from": "the Materials Project"}, {"formula": "Y12Mn5C15", "space_group": "P-62m", "share_of_atoms": 0.096, "formation_energy_eV_per_atom": -0.444, "structure_is_from": "the Materials Project"}], "energy_above_that_mixture_meV_per_atom": 16}, "notes_on_the_results": {"notes": ["The formation energy is relative to hcp Y (ferromagnetic in r²SCAN, unlike the real metal; the moments lower that metal by about 40 meV per Y atom), antiferromagnetic δ-Mn (lower in r²SCAN than its usual form), fcc Cu and graphite."]}, "run_times": {"relaxation_and_ground_state": ["The learned potential PET-OMat, first guess at the structure, which DFT may not use (5 atoms): 9 s on 4 vCPUs (AMD EPYC).", "r²SCAN single point, 11 runs: from 6 s (5 atoms, 448 k-points, light settings) to 30 s (10 atoms, 224 k-points, spin-polarised, light settings) on 4 vCPUs (AMD EPYC), summing to 2.8 min.", "r²SCAN single point (10 atoms, 490 k-points, spin-polarised): 14 s on 16 vCPUs (AMD EPYC).", "r²SCAN relaxation, 2 runs (5 atoms, 6 steps): 14 s (384 k-points) and 22 s (432 k-points, spin-polarised) on 4 vCPUs (AMD EPYC).", "r²SCAN relaxation, 2 runs (10 atoms, spin-polarised): 8 s (192 k-points, 4 steps) and 19 s (210 k-points, 5 steps) on 16 vCPUs (AMD EPYC).", "r²SCAN single point with band energies (10 atoms, 490 k-points, bands at 144 k-points, spin-polarised): 19 s on 16 vCPUs (AMD EPYC).", "Together these used 30 vCPU-minutes."]}}